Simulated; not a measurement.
{"formula": "Pd7Se4", "space_group": "P2_12_12", "property": "surface energy and work function", "of": {"face": "(1 0 0)", "termination": "Pd, with Se at 0.10 Å beneath it as cut"}, "method": {"name": "r²SCAN on a slab", "program": "dft", "known_error": "In our r²SCAN tests, work functions were 0.2 eV too low on average and up to 0.7 (37 faces of 16 crystals), and five elements' mean surface energies within 21% of measurement; compounds' are untested."}, "notes": ["The surface stress is rough: in our test on one face of a metal, it went from 0.8 to 1.9 N/m with the mesh and the thickness.", "The cut breaks 10.9 Pd–Pd (2.85 to 2.97 Å) and 10.9 Pd–Se (2.46 to 2.54 Å) bonds per nm², for the two new faces together.", "The slab is bare and stoichiometric. A learned potential (PET-OMat) chose its cut and starting positions, from which r²SCAN relaxed it. A reconstruction may have been missed, and no other thickness was tried."], "structure": {"cell": {"a": 7.038, "b": 10.36, "c": 5.3}, "sites": [["Pd", "2a", 0, 0, 0.177], ["Pd", "4c", 0.0865, 0.2263, 0.4935], ["Pd", "4c", 0.1259, 0.6328, 0.8378], ["Pd", "4c", 0.1888, 0.4172, 0.1482], ["Se", "2a", 0, 0, 0.6717], ["Se", "2b", 0, 0.5, 0.4999], ["Se", "4c", 0.1746, 0.7803, 0.1843]], "relaxed_in": "r²SCAN", "starting_structure": "a calculated one from the Materials Project", "slab": {"atoms": 44, "thickness_A": 14.1, "surface_cell": {"a": 5.3, "b": 10.36, "gamma": 90.0}}}, "values": {"surface_energy_J_per_m2": 0.96, "work_function_eV": 4.94, "tensile_surface_stress_averaged_over_directions_N_per_m": 0.7, "outer_atoms_move_out_from_slab_middle_A": {"Pd": -0.3}}, "ground_state": {"method": "r²SCAN", "program": "dft", "energy_above_hull_meV_per_atom": 0, "magnetic_order": "none"}, "run_times": {"this_property": ["The learned potential PET-OMat, first guess at the structure, which DFT may not use (22 atoms): 9 s on 4 vCPUs (AMD EPYC).", "The learned potential PET-OMat, screening and relaxations of candidate slabs, 4 runs (at most 112 atoms): from 79 s (1 face) to 5.2 min (13 faces) on 16 vCPUs, summing to 13 min.", "r²SCAN relaxation in a fixed cell, 4 runs (cell with vacuum): from 2.8 min (44 atoms, 28 k-points, 7 steps) to 7.5 min (88 atoms, 24 k-points, 6 steps) on 16 vCPUs (AMD EPYC), summing to 23 min.", "r²SCAN single point, 8 runs: from 91 s (22 atoms, 660 k-points) to 11 min (88 atoms, 48 k-points, cell with vacuum) on 16 vCPUs (AMD EPYC), summing to 29 min.", "Together these used 17 vCPU-hours.", "These runs were for 4 cuts of its faces together."]}}